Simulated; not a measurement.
{"formula": "LaPdBi", "space_group": "F-43m", "property": "the elastic constants, and the bulk, shear and Young's moduli", "method": {"name": "small strains, starting from the crystal as relaxed in LAK", "program": "VASP 6.6.1", "run_in": "LAK", "as_run": ["VASP strained the relaxed crystal, in LAK."], "in_general": "The cell is strained slightly along each independent direction, its atoms are relaxed, and the elastic constants are read from the stresses, in the ground state's own method and magnetic order. The moduli are Hill's means for a dense polycrystal at 0 K. They say how a perfect crystal gives at first, and nothing of when it yields or breaks. Our DFT code, VASP or ABINIT gives the forces and stresses, and our own scripts fit the constants to them. Outside our DFT code they also relax the atoms, and they correct VASP's stress for its cutoff."}, "notes": ["VASP strained the relaxed crystal, in LAK."], "values": {"bulk_modulus_in_GPa": 63, "shear_modulus_in_GPa": 30, "Young's_modulus_in_GPa": 78}, "structure": {"cell": {"a": 7.082}, "sites": [["La", "4a", 0, 0, 0], ["Pd", "4c", 0.25, 0.25, 0.25], ["Bi", "4b", 0.5, 0.5, 0.5]], "relaxed_in": "LAK", "starting_structure": "a calculated one from the Materials Project"}, "notes_on_the_results": {"notes": ["Elastic constants in GPa (atoms relaxed under strains of about 1%): C₁₁ = 108, C₁₂ = 40.3, C₄₄ = 27.9.", "A polycrystal, by Hill's mean: bulk modulus 62.7 GPa, shear modulus 30.1 GPa, Young's modulus 77.9 GPa, Poisson's ratio 0.29."]}, "run_times": {"this_calculation": ["The learned potential PET-OMat, finite-difference Hessian to precondition DFT's relaxation, 2 runs (3 atoms): 10 to 11 s each on 4 vCPUs (Intel Xeon).", "VASP, LAK relaxation in a fixed cell for the elastic constants, 2 runs (3 atoms, 15×15×15 k-mesh, 3 steps): 12 to 15 min each on 16 vCPUs.", "Together these used 7.4 vCPU-hours."]}}